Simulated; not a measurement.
{"material": "amorphous SiO₂/largely crystalline HfO₂ with an oxide layer of 75% Tm and 25% Po", "family": "dipole layers between amorphous silica and largely crystalline hafnia", "design": {"dopant": "Po", "codopant": "Tm", "share": 75}, "added_cations_1e14_per_cm2": {"Po": 1.81, "Tm": 5.44}, "method": "Learned potentials made this structure. NEP89 quenched the two films, and PET-MAD relaxed them, and then, with every mass set to 25 u, melted the middle of the stack at 5000 K, held it at 3200 K for 4.5 ps, cooled it to 1400 K in 9 ps and then to 100 K, and relaxed it. r²SCAN in our DFT code at 500 eV (PAW, Γ point, dipole correction) then relaxed it for up to 12 steps, towards 0.12 eV/Å. Atoms tagged 0 stayed where the potentials put them, and those tagged 2 moved as one body. The undoped stacks' and crystalline oxides' values were calculated beforehand in our DFT code, with the same PAW files. A threshold shift is the vacuum step of a blank, which is the same stack with a layer of HfO₂, less this stack's. The learned potential is poor for open 4f shells, so it melted Lu in place of Tm, and only the DFT relaxation tells the two apart. There Tm is trivalent, with its 4f electrons held in the core, so their levels are left out of the gap.", "check_against_measurements": "This method missed its check: for six elements, differences between mean shifts were 0.32 V off, where 0.25 was allowed and predicting no change gives 0.44. That supports a large change's direction, and not its size. The other quantities are unchecked. No measured shift was compared for Po. No measured shift was compared for Tm.", "limits": "There is no silicon channel, gate metal or fixed charge, and the layer was put at the interface by hand. The potentials have no explicit long-range electrostatics. PET-MAD's energies favour large dipoles more than r²SCAN's do, so it probably exaggerates differences between layers. The slab's free faces can set its gap. The melt's height is fixed by an assumed volume for each oxide, which the added thickness mostly repeats.", "note": "This is one small glass. Its step scatters from glass to glass by 0.6 to 1.2 V, depending on the layer, so only the mean of many is a prediction. A state's shares are as our DFT code divides it among the atoms, and another division would give other shares.", "caution": "Some of these results are doubtful; see the notes after them.", "zero_of_the_shifts": "The blank only adds HfO₂ to HfO₂, which should shift nothing, yet its vacuum step lies 0.26 ± 0.05 V from that of the stack with no layer, for an unknown cause. So the zero of these shifts is unsure by about that much, and those from the blank were mostly more negative than the measured ones.", "threshold_shift_of_all_cells_V": {"mean": -0.529, "standard_error": 0.073, "cells": 125, "mean_from_the_stack_with_no_layer": -0.262}, "r2SCAN": {"vacuum_step_hafnia_less_silica_eV": 1.105, "slab_gap_eV": 0.215, "highest_filled_state_shares": {"Si": 0.0, "O": 0.94, "Hf": 0.03, "Po": 0.01, "Tm": 0.02}, "lowest_empty_state_shares": {"Si": 0.02, "O": 0.47, "Hf": 0.0, "Po": 0.51, "Tm": 0.01}, "threshold_shift_V": -1.727, "largest_force_left_eV_per_angstrom": 1.282, "dopants": {"Po": {"effective_coordination_number": 2.61, "oxygen_bond_angstrom": 2.0, "share_of_its_oxygens_on_Si": 0.2, "share_of_its_oxygens_on_Hf": 0.4}, "Tm": {"effective_coordination_number": 5.32, "oxygen_bond_angstrom": 2.204, "share_of_its_oxygens_on_Si": 0.27, "share_of_its_oxygens_on_Hf": 0.62}}, "Si_O_Si_bridges": 44, "oxygens_on_one_Si": 8, "O_O_bonds": 0}, "structure_from_the_learned_potentials": {"cell_angstrom": [10.5, 10.5, 30.0], "elements": "Si O O Si Si O O O O Si O O O Si O Si O Si O O O O Si O Si Si Si Si O O Si O O O Si Si Si Si O O O O Si O O O Si O O O O O O O O Si O O O O O O O O O Si O Si O Si O Si O O O Hf O O Hf O Hf Hf Hf O O Hf Hf O Hf O O O Hf O Hf O O O O O Hf Hf O O Hf O Hf O O O O O O Hf Hf O O Hf O O O O O Hf O Hf O O O Hf O Hf O O O Hf Hf O O Hf O O O O O Po O O O O Po O O Tm O Tm O O O Tm Tm O Tm Tm O", "tags": "011110101110101011011100011100110011010010000101001111111101111000100001212211212121211222211211112122212211112111122122121122222212211212112121111111111111111111111", "positions_angstrom": [[6.169, 8.598, 8.774], [0.416, 10.156, 11.99], [9.764, 3.162, 9.982], [9.505, 9.974, 11.245], [9.733, 7.32, 14.362], [3.147, 6.063, 7.015], [1.861, 7.913, 11.593], [7.966, 6.501, 6.272], [5.531, 8.018, 10.158], [7.338, 8.978, 13.374], [9.112, 1.367, 13.224], [3.481, 0.656, 8.435], [10.174, 6.74, 15.76], [1.668, 5.991, 7.705], [6.492, 10.137, 14.064], [1.436, 3.488, 6.406], [1.637, 5.491, 13.796], [2.632, 0.957, 13.505], [7.749, 8.847, 8.966], [2.955, 4.438, 15.722], [4.95, 1.279, 10.456], [0.731, 5.513, 11.309], [9.06, 3.06, 6.752], [9.16, 4.525, 7.396], [2.323, 1.757, 8.622], [0.38, 5.155, 12.87], [4.406, 5.118, 12.114], [1.924, 6.502, 10.801], [2.502, 4.258, 5.393], [5.231, 5.897, 5.615], [8.714, 7.79, 9.688], [9.619, 6.101, 13.259], [0.892, 1.212, 9.144], [1.892, 6.64, 9.185], [6.32, 7.183, 11.315], [10.227, 2.24, 13.917], [6.396, 6.218, 6.759], [1.328, 8.993, 12.678], [6.425, 4.864, 7.696], [9.197, 1.808, 7.785], [5.118, 0.629, 16.771], [5.918, 7.503, 7.615], [6.14, 3.351, 7.119], [2.119, 2.193, 7.07], [5.834, 2.175, 8.189], [2.938, 2.813, 9.713], [3.899, 4.96, 6.042], [8.169, 9.632, 12.102], [10.445, 3.09, 5.811], [4.702, 3.563, 6.37], [1.9, 2.402, 16.901], [6.261, 7.94, 12.71], [3.33, 5.81, 11.145], [9.984, 2.503, 15.493], [5.845, 5.65, 11.527], [3.793, 2.31, 11.015], [4.424, 3.528, 11.849], [9.11, 0.633, 10.197], [7.493, 2.953, 6.237], [4.228, 5.542, 13.642], [8.341, 8.142, 14.307], [9.872, 8.604, 10.396], [2.798, 1.55, 12.014], [9.209, 6.753, 8.603], [0.376, 6.528, 6.785], [5.028, 0.92, 8.853], [7.846, 6.955, 10.784], [9.854, 1.72, 9.267], [5.696, 10.062, 8.353], [9.309, 6.097, 7.155], [1.32, 4.409, 7.766], [2.998, 5.708, 14.746], [7.392, 10.179, 22.789], [7.068, 2.787, 14.908], [2.138, 2.443, 24.555], [5.642, 3.814, 23.08], [7.702, 6.167, 19.201], [2.074, 1.084, 20.702], [3.894, 6.398, 24.182], [2.147, 8.956, 20.989], [2.142, 3.813, 23.082], [5.42, 10.065, 18.592], [9.141, 9.065, 23.082], [3.711, 0.899, 18.811], [5.644, 5.253, 24.606], [7.403, 2.156, 20.53], [0.508, 7.636, 20.542], [7.39, 7.653, 22.598], [0.394, 6.4, 24.182], [0.389, 7.652, 22.598], [9.141, 7.694, 24.555], [5.618, 8.906, 20.932], [2.185, 10.123, 19.264], [5.643, 0.003, 24.605], [2.16, 5.012, 19.366], [2.423, 9.759, 16.652], [10.434, 5.898, 19.958], [9.182, 3.551, 20.945], [2.139, 7.693, 24.558], [9.976, 9.625, 16.767], [2.141, 9.064, 23.084], [7.393, 6.399, 24.182], [3.886, 7.652, 22.599], [5.794, 3.747, 17.153], [0.392, 1.15, 24.18], [0.392, 10.177, 22.792], [0.37, 2.178, 20.357], [5.7, 6.405, 20.692], [0.82, 8.562, 18.794], [1.394, 5.807, 17.688], [0.388, 2.401, 22.596], [3.875, 6.077, 18.949], [0.45, 3.557, 18.874], [9.091, 4.72, 19.124], [7.262, 7.741, 20.423], [9.142, 0.003, 24.606], [3.885, 2.401, 22.596], [7.6, 2.967, 16.767], [0.393, 4.929, 22.793], [2.142, 0.002, 24.606], [2.12, 3.576, 20.958], [5.639, 2.444, 24.551], [2.227, 6.428, 20.804], [3.994, 7.447, 20.463], [2.144, 5.251, 24.607], [3.892, 1.15, 24.18], [9.139, 2.444, 24.552], [3.892, 4.928, 22.792], [5.639, 7.694, 24.554], [9.142, 3.815, 23.08], [7.353, 9.204, 18.925], [7.392, 1.151, 24.179], [3.891, 10.177, 22.792], [9.065, 1.014, 20.257], [3.692, 3.549, 18.898], [5.641, 9.065, 23.081], [3.871, 2.223, 20.387], [7.387, 2.404, 22.595], [5.584, 3.494, 20.936], [9.082, 10.251, 18.414], [9.143, 5.253, 24.606], [9.163, 8.54, 20.901], [7.393, 4.93, 22.79], [3.832, 8.879, 19.017], [0.439, 8.331, 13.846], [8.125, 4.195, 10.7], [0.501, 0.746, 18.645], [2.57, 9.813, 13.327], [3.735, 1.328, 14.592], [5.835, 1.052, 20.049], [4.373, 9.556, 15.639], [9.041, 4.35, 17.139], [7.123, 2.748, 11.547], [7.072, 1.586, 13.34], [5.442, 8.608, 17.02], [0.721, 4.112, 16.583], [8.045, 1.158, 17.572], [2.909, 7.169, 15.409], [1.148, 1.371, 14.067], [0.818, 0.748, 16.339], [5.638, 4.844, 19.113], [10.487, 3.6, 13.041], [1.225, 7.764, 16.775], [3.971, 2.657, 16.658], [7.47, 3.417, 19.022]]}, "structure_after_r2SCAN": {"cell_angstrom": [10.5, 10.5, 30.0], "elements": "Si O O Si Si O O O O Si O O O Si O Si O Si O O O O Si O Si Si Si Si O O Si O O O Si Si Si Si O O O O Si O O O Si O O O O O O O O Si O O O O O O O O O Si O Si O Si O Si O O O Hf O O Hf O Hf Hf Hf O O Hf Hf O Hf O O O Hf O Hf O O O O O Hf Hf O O Hf O Hf O O O O O O Hf Hf O O Hf O O O O O Hf O Hf O O O Hf O Hf O O O Hf Hf O O Hf O O O O O Po O O O O Po O O Tm O Tm O O O Tm Tm O Tm Tm O", "tags": "011110101110101011011100011100110011010010000101001111111101111000100001212211212121211222211211112122212211112111122122121122222212211212112121111111111111111111111", "positions_angstrom": [[6.169, 8.598, 8.774], [0.584, 10.238, 11.873], [9.714, 3.185, 10.01], [9.65, 9.98, 11.203], [9.988, 7.378, 14.425], [3.147, 6.063, 7.015], [2.096, 8.06, 11.416], [7.966, 6.501, 6.272], [5.639, 7.996, 10.192], [7.58, 9.009, 13.423], [9.289, 1.509, 13.359], [3.481, 0.656, 8.435], [10.564, 7.089, 15.86], [1.668, 5.991, 7.705], [6.848, 10.195, 14.179], [1.436, 3.488, 6.406], [1.852, 5.242, 14.214], [2.881, 0.994, 13.391], [7.749, 8.847, 8.966], [3.624, 4.72, 15.934], [4.964, 1.313, 10.438], [1.049, 5.613, 11.583], [9.06, 3.06, 6.752], [9.16, 4.525, 7.396], [2.323, 1.757, 8.622], [0.717, 5.173, 13.124], [4.561, 5.185, 12.039], [2.127, 6.58, 10.785], [2.502, 4.258, 5.393], [5.231, 5.897, 5.615], [8.769, 7.828, 9.669], [9.841, 5.924, 13.554], [0.892, 1.212, 9.144], [1.892, 6.64, 9.185], [6.484, 7.223, 11.364], [10.499, 2.244, 14.057], [6.396, 6.218, 6.759], [1.515, 9.076, 12.545], [6.425, 4.864, 7.696], [9.197, 1.808, 7.785], [5.553, 1.05, 16.62], [5.918, 7.503, 7.615], [6.14, 3.351, 7.119], [2.119, 2.193, 7.07], [5.834, 2.175, 8.189], [2.975, 2.864, 9.635], [3.899, 4.96, 6.042], [8.409, 9.616, 12.146], [10.445, 3.09, 5.811], [4.702, 3.563, 6.37], [2.387, 2.672, 16.894], [6.447, 8.038, 12.735], [3.565, 5.914, 11.002], [10.408, 2.74, 15.562], [6.047, 5.681, 11.588], [3.825, 2.379, 10.958], [4.509, 3.6, 11.747], [9.131, 0.654, 10.217], [7.493, 2.953, 6.237], [4.323, 5.642, 13.539], [8.557, 8.1, 14.313], [9.98, 8.661, 10.273], [2.752, 1.669, 11.904], [9.209, 6.753, 8.603], [0.376, 6.528, 6.785], [5.028, 0.92, 8.853], [8.019, 6.988, 10.844], [9.854, 1.72, 9.267], [5.696, 10.062, 8.353], [9.309, 6.097, 7.155], [1.32, 4.409, 7.766], [3.361, 5.844, 14.871], [7.976, 10.647, 22.932], [7.575, 3.143, 15.07], [2.722, 2.911, 24.698], [6.226, 4.283, 23.222], [8.306, 6.583, 19.393], [2.683, 1.522, 20.808], [4.478, 6.866, 24.325], [2.73, 9.407, 21.123], [2.726, 4.281, 23.224], [5.988, 10.549, 18.591], [9.725, 9.533, 23.225], [4.273, 1.412, 18.81], [6.228, 5.721, 24.748], [7.937, 2.605, 20.689], [1.11, 8.061, 20.697], [7.974, 8.121, 22.741], [0.978, 6.868, 24.325], [0.973, 8.12, 22.74], [9.726, 8.162, 24.698], [6.202, 9.336, 21.122], [2.778, 10.546, 19.402], [6.228, 0.471, 24.748], [2.693, 5.487, 19.531], [2.882, 10.059, 16.68], [11.094, 6.324, 20.005], [9.769, 4.002, 21.068], [2.723, 8.161, 24.7], [10.427, 9.89, 17.055], [2.725, 9.532, 23.226], [7.978, 6.868, 24.324], [4.47, 8.12, 22.742], [6.347, 4.109, 17.336], [0.976, 1.618, 24.322], [0.976, 10.645, 22.934], [0.946, 2.605, 20.522], [6.26, 6.843, 20.839], [1.558, 8.894, 18.931], [1.937, 6.123, 17.734], [0.972, 2.869, 22.738], [4.409, 6.546, 19.102], [1.026, 3.921, 18.991], [9.68, 5.134, 19.274], [7.813, 8.179, 20.599], [9.726, 0.471, 24.748], [4.469, 2.869, 22.739], [8.123, 3.347, 16.968], [0.978, 5.397, 22.935], [2.726, 0.47, 24.749], [2.69, 4.019, 21.083], [6.223, 2.912, 24.694], [2.81, 6.866, 20.995], [4.567, 7.915, 20.627], [2.729, 5.72, 24.75], [4.476, 1.618, 24.323], [9.723, 2.912, 24.694], [4.476, 5.396, 22.935], [6.224, 8.162, 24.696], [9.726, 4.283, 23.222], [7.814, 9.604, 19.057], [7.977, 1.619, 24.321], [4.475, 10.645, 22.935], [9.61, 1.452, 20.431], [4.241, 4.004, 19.053], [6.225, 9.533, 23.224], [4.444, 2.67, 20.543], [7.971, 2.872, 22.738], [6.156, 3.933, 21.063], [9.558, 10.621, 18.7], [9.727, 5.721, 24.748], [9.755, 9.012, 20.923], [7.977, 5.398, 22.932], [4.484, 9.398, 19.185], [0.585, 8.245, 13.55], [8.718, 4.083, 11.452], [1.033, 1.089, 18.812], [2.739, 9.863, 13.234], [4.248, 1.338, 14.124], [6.38, 1.506, 20.122], [4.8, 9.882, 15.694], [9.595, 4.693, 17.274], [7.354, 2.806, 11.765], [7.165, 1.77, 13.74], [5.937, 9.059, 17.076], [1.226, 4.398, 16.722], [8.484, 1.497, 17.779], [3.135, 7.354, 15.315], [1.447, 1.428, 14.121], [1.251, 1.013, 16.544], [6.215, 5.312, 19.276], [10.683, 3.587, 12.942], [1.645, 8.073, 16.917], [4.471, 3.019, 17.113], [8.047, 3.84, 19.16]]}, "notes_on_the_results": {"known_limit": "Where our DFT code holds a lanthanide's 4f shell in the core, it uses pslibrary's PAW files with an added f projector. That projector was set by agreement with VASP, so a repeat in VASP isn't wholly independent. "}, "run_times": ["melt and quench of 2 cells with the learned potential PET-MAD, 64 runs (165 atoms): 2,279 to 7,648 s each on 4 vCPUs (AMD EPYC, Intel Xeon).", "r²SCAN relaxation in our DFT code, 127 runs (165 atoms): 363 to 1,879 s each on 16 vCPUs (AMD EPYC, Intel Xeon).", "HSE06 single point in our DFT code, 4 runs (165 atoms): 775 to 1,304 s each on 16 vCPUs (AMD EPYC, Intel Xeon)."]}